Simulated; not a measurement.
{"formula": "La6Ni3Zn", "space_group": "P2_1/m", "property": "electric field gradients and quadrupole couplings", "method": {"name": "r²SCAN", "program": "our DFT code", "known_error": "In our tests on 74 crystals, none a known magnet or with a U, 83 quadrupole couplings lay typically 10% from the measured ones, but small ones can be far off, and in four salts with nearly degenerate d orbitals Fe's Mössbauer splittings were mostly 1.6 to 3 times too large."}, "notes": ["The gradients are for atoms at rest. Vzz is the tensor's principal value of largest size. A coupling is the size of eQVzz/h, for the isotope's tabulated quadrupole moment Q (Stone, IAEA, INDC(NDS)-0833, 2021). A site's number counts its element's sites in the structure's order.", "The gradients are those of the magnetic state, whose order, uneven filling of the orbitals or slight distortion can give a site a gradient or an asymmetry that the structure's symmetry forbids. Where it makes a site's atoms differ, the largest is given. An NQR line leaves out the hyperfine field of that order, which would split it."], "caution": "Some of these results are doubtful; see the notes after them.", "values": {"sites": {"La1": {"Vzz_1e21_V_per_m2": -6.27, "asymmetry": 0.91, "Vzz_axis": "towards a neighbouring Ni", "isotope": "139La", "quadrupole_coupling_size_MHz": 31.2, "highest_NQR_line_MHz": 6.1}, "La2": {"Vzz_1e21_V_per_m2": 2.9, "asymmetry": 0.01, "Vzz_axis": "at 63° to its shortest bond (to Ni)", "isotope": "139La", "quadrupole_coupling_size_MHz": 14.4, "highest_NQR_line_MHz": 3.09}, "La3": {"Vzz_1e21_V_per_m2": -4.04, "asymmetry": 0.35, "Vzz_axis": "at 63° to its shortest bond (to Ni)", "isotope": "139La", "quadrupole_coupling_size_MHz": 20.1, "highest_NQR_line_MHz": 4.26}, "La4": {"Vzz_1e21_V_per_m2": 8.74, "asymmetry": 0.24, "Vzz_axis": "at 56° to its shortest bond (to Ni)", "isotope": "139La", "quadrupole_coupling_size_MHz": 43.5, "highest_NQR_line_MHz": 9.27}, "La5": {"Vzz_1e21_V_per_m2": -4.62, "asymmetry": 0.4, "Vzz_axis": "at 48° to its shortest bond (to Ni)", "isotope": "139La", "quadrupole_coupling_size_MHz": 23.0, "highest_NQR_line_MHz": 4.85}, "La6": {"Vzz_1e21_V_per_m2": -3.66, "asymmetry": 0.72, "Vzz_axis": "at 51° to its shortest bond (to Ni)", "isotope": "139La", "quadrupole_coupling_size_MHz": 18.2, "highest_NQR_line_MHz": 3.7}, "Ni1": {"Vzz_1e21_V_per_m2": -7.81, "asymmetry": 0.18, "isotope": "61Ni", "quadrupole_coupling_size_MHz": 30.6, "highest_NQR_line_MHz": 15.4}, "Ni2": {"Vzz_1e21_V_per_m2": 5.02, "asymmetry": 0.67, "isotope": "61Ni", "quadrupole_coupling_size_MHz": 19.7, "highest_NQR_line_MHz": 10.5}, "Ni3": {"Vzz_1e21_V_per_m2": -3.53, "asymmetry": 0.34, "isotope": "61Ni", "quadrupole_coupling_size_MHz": 13.8, "highest_NQR_line_MHz": 7.03}, "Zn": {"Vzz_1e21_V_per_m2": 2.23, "asymmetry": 0.86, "isotope": "67Zn", "quadrupole_coupling_size_MHz": 6.57, "highest_NQR_line_MHz": 1.78}}}, "structure": {"cell": {"a": 11.084, "b": 3.919, "c": 13.824, "beta": 109.84}, "sites": [["La", "2e", 0.0063, 0.25, 0.117], ["La", "2e", 0.2367, 0.25, 0.7949], ["La", "2e", 0.3285, 0.25, 0.3208], ["La", "2e", 0.3424, 0.25, 0.5912], ["La", "2e", 0.6469, 0.25, 0.9378], ["La", "2e", 0.9359, 0.25, 0.5905], ["Ni", "2e", 0.1691, 0.25, 0.9876], ["Ni", "2e", 0.5716, 0.25, 0.5243], ["Ni", "2e", 0.8533, 0.25, 0.3635], ["Zn", "2e", 0.5506, 0.25, 0.2142]], "relaxed_in": "r²SCAN", "starting_structure": "a calculated one from the Alexandria database"}, "ground_state": {"method": "r²SCAN", "program": "our DFT code", "energy_above_hull_meV_per_atom": 66, "magnetic_order": "ferromagnetic", "kind_of_order_is_decided_in_this_method": false}, "notes_on_the_results": {"notes": ["The gradient at Ni1, Ni2 and Ni3 is less sure than the known error says. In our repeats of gradients over 0.3 × 10²¹ V/m² that passed our other checks, our DFT code's and VASP's sizes differed by over a quarter at 17 of 48 sites of Ni and 12 of 44 of Ir, against 4% of all others.", "At Ni1, Ni2, Ni3 and Zn, a coarser mesh of k-points may change the gradient by up to a quarter, or by 0.04 × 10²¹ V/m² where it is small.", "Where the asymmetry is near 1, Vzz's sign and axis say little.", "The remaining notes are on the crystal's structure and ground state.", "The magnetic order is undecided, since a rougher run with opposed spins, which are slight within the atomic spheres, ended near or below parallel spins and wasn't followed up. DFT often gives a metal weak moments that the real one lacks, so this one's may not be real."]}, "run_times": {"this_property": ["Our DFT code, r²SCAN single point with electric field gradients, 2 runs (20 atoms, spin-polarised): 4.9 min (168 k-points) and 5.6 min (320 k-points) on 16 vCPUs (Intel Xeon)."]}}